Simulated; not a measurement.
{"material": "amorphous SiO₂/largely crystalline HfO₂ with an oxide layer of 75% Zr and 25% Hg", "family": "dipole layers between amorphous silica and largely crystalline hafnia", "design": {"dopant": "Zr", "codopant": "Hg", "share": 25}, "added_cations_1e14_per_cm2": {"Hg": 1.81, "Zr": 5.44}, "method": "Learned potentials made this structure. NEP89 quenched the two films, and PET-MAD relaxed them, and then, with every mass set to 25 u, melted the middle of the stack at 5000 K, held it at 3200 K for 4.5 ps, cooled it to 1400 K in 9 ps and then to 100 K, and relaxed it. r²SCAN at 500 eV (PAW, Γ point, dipole correction) then relaxed it for up to 12 steps, towards 0.12 eV/Å. Atoms tagged 0 stayed where the potentials put them, and those tagged 2 moved as one body. The undoped stacks' and crystalline oxides' values were calculated beforehand in the DFT code, with the same PAW files. A threshold shift is the vacuum step of a blank, which is the same stack with a layer of HfO₂, less this stack's.", "check_against_measurements": "This method missed its check: for six elements, differences between mean shifts were 0.32 V off, where 0.25 was allowed and predicting no change gives 0.44. That supports a large change's direction, and not its size. The other quantities are unchecked. No measured shift was compared for Hg. No measured shift was compared for Zr.", "limits": "There is no silicon channel, gate metal or fixed charge, and the layer was put at the interface by hand. The potentials have no explicit long-range electrostatics. PET-MAD's energies favour large dipoles more than r²SCAN's do, so it probably exaggerates differences between layers. The slab's free faces can set its gap. The melt's height is fixed by an assumed volume for each oxide, which the added thickness mostly repeats.", "note": "This is one small glass. Its step scatters from glass to glass by 0.6 to 1.2 V, depending on the layer, so only the mean of many is a prediction. A state's shares are as the DFT code divides it among the atoms, and another division would give other shares.", "zero_of_the_shifts": "The blank only adds HfO₂ to HfO₂, which should shift nothing, yet its vacuum step lies 0.26 ± 0.05 V from that of the stack with no layer, for an unknown cause. So the zero of these shifts is unsure by about that much, and those from the blank were mostly more negative than the measured ones.", "threshold_shift_of_all_cells_V": {"mean": -0.465, "standard_error": 0.078, "cells": 104, "mean_from_the_stack_with_no_layer": -0.166}, "r2SCAN": {"vacuum_step_hafnia_less_silica_eV": -1.892, "slab_gap_eV": 3.9, "highest_filled_state_shares": {"O": 0.95, "Si": 0.02, "Hf": 0.01, "Zr": 0.01, "Hg": 0.0}, "lowest_empty_state_shares": {"O": 0.43, "Si": 0.02, "Hf": 0.05, "Zr": 0.2, "Hg": 0.29}, "threshold_shift_V": -0.052, "largest_force_left_eV_per_angstrom": 0.072, "dopants": {"Hg": {"effective_coordination_number": 2.08, "oxygen_bond_angstrom": 2.017, "share_of_its_oxygens_on_Si": 0.25, "share_of_its_oxygens_on_Hf": 0.5}, "Zr": {"effective_coordination_number": 4.89, "oxygen_bond_angstrom": 2.059, "share_of_its_oxygens_on_Si": 0.48, "share_of_its_oxygens_on_Hf": 0.44}}, "Si_O_Si_bridges": 41, "oxygens_on_one_Si": 14, "O_O_bonds": 0}, "structure_from_the_learned_potentials": {"cell_angstrom": [10.5, 10.5, 29.0], "elements": "O O O O O Si Si O Si Si Si Si O O O O O O Si O O O Si O Si Si O Si Si O O O O O O Si O O O O Si O O O O Si Si Si O O O Si Si Si O O O O O O O Si O O O Si O O Si Si O O Hf Hf O Hf Hf O Hf O O O O O Hf O O O O Hf O O Hf Hf Hf Hf Hf O Hf O O Hf Hf O O O O O O O O Hf O O Hf O Hf O O O O O Hf O O Hf O O O O O Hf O O O O Hf O Hf O O O Hf O O Zr O O O Zr O Zr O Zr O Hg O O O O O O Hg Zr O Zr", "tags": "1110001010101101001111000100110001011100111010110101001111011100011100002121211222111211111221211111222121112222222222212111111221222111211212221111111111111111111111", "positions_angstrom": [[7.297, 0.684, 9.904], [1.291, 7.79, 9.871], [0.141, 9.753, 13.412], [3.056, 2.138, 5.309], [9.836, 2.84, 7.602], [6.588, 8.017, 8.558], [9.501, 6.287, 12.351], [6.633, 6.939, 7.354], [2.79, 8.207, 9.351], [5.746, 5.693, 6.866], [2.896, 4.432, 15.018], [9.728, 3.36, 6.047], [9.318, 9.844, 10.739], [3.961, 1.395, 13.621], [7.892, 8.933, 8.404], [2.288, 1.047, 11.496], [4.562, 0.267, 6.476], [6.863, 2.815, 7.542], [6.725, 7.027, 11.608], [1.223, 3.396, 11.681], [5.596, 2.708, 9.815], [6.594, 7.301, 10.01], [1.737, 2.535, 6.143], [1.404, 1.349, 7.219], [3.181, 6.99, 6.722], [0.84, 6.184, 10.045], [0.522, 5.616, 8.551], [4.098, 9.515, 7.343], [9.503, 10.429, 12.321], [3.849, 9.565, 15.317], [2.936, 9.624, 8.494], [5.341, 8.984, 8.232], [10.031, 4.957, 6.172], [10.185, 1.384, 12.103], [1.696, 6.51, 6.321], [0.938, 1.905, 11.234], [3.832, 8.146, 10.572], [3.37, 9.581, 12.599], [3.284, 7.019, 8.356], [5.412, 4.876, 8.228], [3.674, 0.668, 12.206], [0.573, 1.762, 9.678], [6.249, 5.567, 12.06], [1.871, 3.975, 6.911], [4.452, 4.185, 14.711], [6.883, 3.196, 5.947], [8.702, 4.392, 14.798], [2.398, 4.448, 12.071], [3.531, 8.483, 6.22], [3.351, 7.205, 13.062], [0.426, 2.668, 5.187], [4.192, 8.209, 12.13], [5.512, 3.273, 8.342], [0.095, 1.511, 8.174], [9.948, 5.89, 10.834], [8.22, 7.274, 12.181], [2.077, 5.601, 10.934], [2.082, 4.813, 13.648], [6.562, 4.777, 5.818], [4.925, 0.585, 11.191], [6.578, 2.34, 12.133], [8.501, 10.206, 9.307], [9.449, 0.382, 8.076], [4.343, 6.039, 6.142], [8.344, 2.953, 5.339], [6.197, 1.549, 10.782], [3.896, 3.907, 11.986], [5.774, 8.156, 12.344], [0.892, 5.282, 7.012], [4.426, 1.811, 6.1], [4.299, 2.592, 7.523], [5.72, 2.302, 5.252], [7.34, 1.853, 23.383], [0.368, 2.872, 19.723], [2.087, 0.709, 23.802], [0.293, 7.956, 19.618], [3.839, 1.86, 23.383], [3.82, 1.27, 17.953], [9.054, 0.29, 18.495], [2.084, 5.963, 23.81], [0.336, 3.113, 21.804], [9.087, 8.403, 23.752], [3.861, 6.681, 18.083], [9.113, 1.726, 19.994], [3.852, 2.803, 19.682], [5.592, 0.709, 23.806], [2.33, 2.953, 15.607], [0.362, 1.376, 18.291], [2.167, 1.68, 19.897], [7.397, 2.893, 19.693], [9.189, 4.264, 19.938], [0.334, 5.638, 21.996], [3.834, 7.113, 23.38], [2.094, 0.182, 18.454], [9.087, 9.771, 22.274], [5.567, 5.461, 18.56], [7.292, 8.118, 19.641], [5.594, 4.256, 20.197], [8.908, 5.545, 18.153], [7.216, 4.225, 18.207], [9.084, 5.961, 23.813], [0.336, 1.856, 23.383], [5.588, 9.774, 22.277], [5.6, 1.751, 19.8], [5.586, 5.965, 23.81], [2.065, 9.462, 20.102], [7.357, 9.491, 18.137], [2.028, 4.242, 20.08], [7.339, 0.388, 21.985], [5.586, 3.151, 23.757], [9.088, 3.148, 23.766], [2.086, 9.777, 22.274], [2.084, 8.404, 23.746], [0.336, 8.364, 21.793], [7.337, 7.11, 23.382], [0.336, 0.391, 21.988], [9.086, 4.52, 22.291], [7.346, 3.111, 21.804], [5.583, 8.405, 23.752], [5.548, 6.954, 19.965], [3.838, 8.365, 21.794], [5.716, 0.846, 16.202], [2.099, 5.407, 18.292], [0.294, 9.298, 17.997], [7.444, 1.499, 18.173], [5.766, 0.374, 18.292], [9.01, 6.982, 19.77], [7.342, 8.36, 21.796], [3.836, 5.637, 21.997], [3.536, 9.153, 17.941], [3.84, 0.391, 21.99], [5.587, 4.525, 22.288], [2.089, 3.15, 23.758], [9.5, 0.652, 16.355], [0.598, 3.834, 17.85], [8.974, 8.347, 15.617], [0.335, 7.112, 23.38], [1.574, 8.178, 15.357], [3.798, 8.072, 19.688], [9.086, 0.704, 23.804], [9.114, 9.486, 20.103], [7.339, 5.637, 21.996], [2.084, 4.524, 22.286], [3.839, 3.113, 21.801], [7.202, 6.722, 18.08], [3.713, 0.983, 15.583], [2.571, 5.598, 16.157], [3.907, 4.161, 18.227], [5.261, 7.052, 15.732], [1.654, 8.276, 13.399], [7.212, 3.892, 14.467], [3.561, 7.775, 16.219], [8.816, 5.329, 16.144], [5.675, 3.942, 13.06], [0.28, 7.101, 12.879], [7.093, 0.565, 14.685], [9.212, 5.137, 13.423], [0.317, 6.453, 18.116], [2.083, 6.918, 19.816], [8.083, 10.427, 13.058], [1.726, 0.512, 16.284], [9.758, 3.168, 15.105], [7.136, 7.639, 15.568], [0.487, 2.336, 16.344], [5.493, 9.527, 19.981], [10.455, 9.471, 15.813]]}, "structure_after_r2SCAN": {"cell_angstrom": [10.5, 10.5, 29.0], "elements": "O O O O O Si Si O Si Si Si Si O O O O O O Si O O O Si O Si Si O Si Si O O O O O O Si O O O O Si O O O O Si Si Si O O O Si Si Si O O O O O O O Si O O O Si O O Si Si O O Hf Hf O Hf Hf O Hf O O O O O Hf O O O O Hf O O Hf Hf Hf Hf Hf O Hf O O Hf Hf O O O O O O O O Hf O O Hf O Hf O O O O O Hf O O Hf O O O O O Hf O O O O Hf O Hf O O O Hf O O Zr O O O Zr O Zr O Zr O Hg O O O O O O Hg Zr O Zr", "tags": "1110001010101101001111000100110001011100111010110101001111011100011100002121211222111211111221211111222121112222222222212111111221222111211212221111111111111111111111", "positions_angstrom": [[7.301, 0.682, 9.842], [1.225, 7.908, 9.788], [0.156, 9.718, 13.129], [3.056, 2.138, 5.309], [9.836, 2.84, 7.602], [6.588, 8.017, 8.558], [9.34, 6.306, 12.218], [6.633, 6.939, 7.354], [2.78, 8.213, 9.341], [5.746, 5.693, 6.866], [2.82, 4.533, 14.752], [9.728, 3.36, 6.047], [9.362, 9.863, 10.626], [4.024, 1.578, 13.322], [7.892, 8.933, 8.404], [2.266, 1.198, 11.363], [4.562, 0.267, 6.476], [6.863, 2.815, 7.542], [6.628, 7.111, 11.596], [1.121, 3.534, 11.495], [5.626, 2.753, 9.824], [6.532, 7.314, 9.998], [1.737, 2.535, 6.143], [1.404, 1.349, 7.219], [3.181, 6.99, 6.722], [0.753, 6.321, 9.966], [0.522, 5.616, 8.551], [4.098, 9.515, 7.343], [9.5, 10.472, 12.165], [3.983, 9.689, 14.982], [2.936, 9.624, 8.494], [5.341, 8.984, 8.232], [10.031, 4.957, 6.172], [10.168, 1.452, 12.067], [1.696, 6.51, 6.321], [0.888, 2.003, 11.177], [3.711, 8.045, 10.65], [3.268, 9.694, 12.442], [3.284, 7.019, 8.356], [5.412, 4.876, 8.228], [3.647, 0.742, 11.998], [0.517, 1.786, 9.656], [6.094, 5.683, 12.07], [1.871, 3.975, 6.911], [4.374, 4.241, 14.492], [6.883, 3.196, 5.947], [8.532, 4.391, 14.478], [2.34, 4.535, 11.859], [3.531, 8.483, 6.22], [3.466, 7.412, 13.297], [0.426, 2.668, 5.187], [4.172, 8.343, 12.165], [5.512, 3.273, 8.342], [0.095, 1.511, 8.174], [9.83, 6.105, 10.687], [8.12, 7.366, 12.153], [1.986, 5.806, 10.892], [2.049, 4.97, 13.393], [6.562, 4.777, 5.818], [4.886, 0.557, 10.982], [6.55, 2.258, 12.087], [8.499, 10.212, 9.25], [9.449, 0.382, 8.076], [4.343, 6.039, 6.142], [8.344, 2.953, 5.339], [6.195, 1.519, 10.707], [3.817, 3.971, 11.721], [5.758, 8.33, 12.29], [0.892, 5.282, 7.012], [4.426, 1.811, 6.1], [4.299, 2.592, 7.523], [5.72, 2.302, 5.252], [7.227, 2.056, 22.881], [0.259, 3.033, 19.249], [1.974, 0.913, 23.3], [0.19, 8.132, 19.17], [3.726, 2.063, 22.881], [3.708, 1.495, 17.503], [8.919, 0.476, 18.031], [1.971, 6.166, 23.308], [0.224, 3.316, 21.302], [8.974, 8.606, 23.25], [3.644, 6.903, 17.63], [8.996, 1.927, 19.504], [3.758, 3.04, 19.178], [5.479, 0.912, 23.304], [2.233, 3.057, 15.25], [0.263, 1.519, 17.853], [2.069, 1.883, 19.426], [7.252, 3.106, 19.191], [9.068, 4.452, 19.477], [0.222, 5.842, 21.494], [3.722, 7.316, 22.878], [2.009, 0.359, 18.02], [8.975, 9.974, 21.772], [5.473, 5.704, 17.903], [7.215, 8.288, 19.164], [5.478, 4.478, 19.653], [8.859, 5.689, 17.731], [7.112, 4.409, 17.688], [8.972, 6.164, 23.311], [0.224, 2.059, 22.881], [5.476, 9.977, 21.775], [5.476, 1.945, 19.348], [5.474, 6.168, 23.308], [1.961, 9.649, 19.636], [7.235, 9.667, 17.664], [1.924, 4.428, 19.593], [7.227, 0.591, 21.483], [5.474, 3.355, 23.255], [8.975, 3.351, 23.264], [1.973, 9.98, 21.772], [1.971, 8.607, 23.244], [0.223, 8.568, 21.291], [7.225, 7.313, 22.88], [0.223, 0.594, 21.486], [8.974, 4.723, 21.789], [7.234, 3.314, 21.302], [5.47, 8.609, 23.25], [5.449, 7.15, 19.363], [3.725, 8.568, 21.292], [5.628, 1.096, 15.838], [1.975, 5.618, 17.861], [0.221, 9.459, 17.568], [7.319, 1.672, 17.725], [5.635, 0.54, 17.885], [8.935, 7.149, 19.362], [7.229, 8.563, 21.294], [3.723, 5.841, 21.495], [3.532, 9.4, 17.516], [3.728, 0.594, 21.488], [5.474, 4.729, 21.786], [1.976, 3.354, 23.256], [9.419, 0.766, 15.926], [0.424, 4.003, 17.393], [8.908, 8.476, 15.214], [0.222, 7.315, 22.878], [1.563, 8.323, 15.043], [3.694, 8.261, 19.213], [8.973, 0.908, 23.302], [9.002, 9.67, 19.617], [7.226, 5.84, 21.494], [1.971, 4.727, 21.784], [3.726, 3.316, 21.299], [7.222, 6.902, 17.632], [3.663, 1.136, 15.258], [2.455, 5.739, 15.784], [3.799, 4.372, 17.708], [5.319, 6.88, 15.732], [1.521, 8.168, 13.114], [7.041, 3.829, 14.318], [3.601, 7.902, 15.724], [8.737, 5.45, 15.698], [5.566, 3.925, 12.88], [0.095, 6.955, 12.964], [7.034, 0.754, 14.392], [8.911, 4.996, 13.0], [0.212, 6.651, 17.651], [1.965, 7.106, 19.398], [8.1, 10.442, 12.902], [1.665, 0.613, 15.857], [9.633, 3.213, 14.717], [7.107, 7.66, 15.244], [0.387, 2.442, 15.94], [5.407, 9.714, 19.552], [10.402, 9.566, 15.453]]}, "run_times": ["melt and quench of 2 cells with the learned potential PET-MAD, 64 runs (166 atoms): 2,075 to 6,027 s each on 4 vCPUs (AMD EPYC, Intel Xeon).", "r²SCAN relaxation, 120 runs (166 atoms): 161 to 1,134 s each on 16 vCPUs (AMD EPYC, Intel Xeon).", "HSE06 single point, 3 runs (166 atoms): 475 to 554 s each on 16 vCPUs (AMD EPYC)."]}